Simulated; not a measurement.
{"series": "Selective deposition: Ta(NtBu)(NMe₂)₃ [(tert-butylimido)tris(dimethylamido)tantalum], with no inhibitor, on two surfaces. The first is each member in turn, and the second is amorphous SiO₂ with 4.1 OH per nm²", "what_changes": "the first surface", "about": "These values are gathered from the members' own records, and the series may have further members that aren't given here. A pair of members is compared in the methods that have both. The methods disagree on it if two put it in opposite orders, each by more than any stated margin, and it's otherwise too close to tell if one is within that margin. Signs are counted likewise. A percentage is null where the mean size is within the margin. Agreement between methods doesn't show that they're right.", "quantities": [{"quantity": "log₁₀ of the precursor's uptake on the first surface over that on the second, at 250 °C", "methods_and_checks": ["Plane-wave PAW DFT, on periodic slabs. Learned potentials quenched any glass and proposed the poses and paths, and r²SCAN+rVV10 refined the lowest, so it gives the structures, bond lengths and charges. The other functionals' energies are single points on those structures, with hybrids only where the slab has a gap. A lower pose or path may exist, and only a few sorts of first reaction were searched. Rates are by transition-state theory, with the precursor at 10 Pa, and some vibrations only estimated. They can't exceed the collisions, so methods that reach that limit agree whatever their barriers. The precursor's uptake is how often an empty site gains it for at least a second. Where the bound molecule stays that long, every collision is assumed to count, less any that a calculated saddle before that state turns back. Otherwise it's the collisions times the chance of its likeliest reaction that leaves its central atom there. It has a range where a product can fall back or carry that atom off, or where the whole molecule, if it ignored its neighbours, would fill most sites but leaves within a second, as the further step that uses that state up takes a second or no time. Where r²SCAN+rVV10 has a by-product leave within that second, its calculated exit is the further step, and gives no range. A method that gives a member such a range has no value for it, so the tallies leave it out, and can overstate the agreement. An H that splits off on a metal is assumed not to return. rev-vdW-DF2 and optB88-vdW are close kin, so their agreement shows little. A star marks what is bound to the surface, and ·H a molecule or ligand that has taken up a hydrogen. This method's transition states missed our check against measurements: r²SCAN+rVV10 put 18 of 19, mostly of small molecules on silicon and metals, lower against the gas than experiments do, and was off by 0.38 eV on average (76% of their mean size, or 3.7 decades in a rate at 250 °C), and rev-vdW-DF2 by 0.30 eV (59%). A second check judged r²SCAN+rVV10's mean errors by pass marks that we fixed beforehand. Its measurements are mostly of small molecules, and its desorptions mostly of weakly bound ones, near 200 K. The 55 free-energy barriers to desorption from metals were 22% off, mostly too high, which passes, but is no better than guessing one value for all (rev-vdW-DF2 was 30% off, mostly too low, and misses). Without Au and Ag r²SCAN+rVV10's error is 32%, which would miss. The 31 on bare oxides and graphite were 18% off, which passes (rev-vdW-DF2 was 29% off, and misses). The 20 prefactors of desorption were 1.5 decades off, mostly too high, which only just passes, but is no better than guessing one value for all. The 16 free-energy barriers to a first reaction on metals were 26% off, mostly too low, which misses (rev-vdW-DF2 was 26% off, mostly too low, and misses). The 14 free-energy barriers to a layer's decomposition on metals were 51% off, mostly too high, which misses, and is no better than guessing one value for all (rev-vdW-DF2 was 50% off, and misses). The worst was four times too high, in a perfect layer that left its fragments no free site, and 3 more layers gave no value. The 10 chances that a precursor reacts at a collision were 4.2 decades off, too high in 8, which misses, and is no better than guessing one value for all (rev-vdW-DF2 was 4.0 decades off, too high in 8, and misses). About half of those references are our estimates from the dose that saturates a face, whereas the calculation is for its best site. The 12 chances that H₂ or CH₄ reacts at a collision with a metal were 1.6 decades off, too high in 12, which passes (rev-vdW-DF2 was 1.0 decades off, too high in 10, and passes). The 43 full layers' densities were 27% off, which misses. On metals the outcome was right for 42 of 43 molecules that react on heating, and 18 of 27 that leave whole, which misses. Another 5 of its slowest cases hadn't ended. No rate was checked for a precursor of Mo, Ru or Hf, on a native oxide, or for any precursor on a layer. Such calculations failed our test of whether they predict a measured selectivity. A kinetic rule, which we fixed beforehand, turned their energies into a call of growth on one surface, on the other, or with no selectivity. It was right for 22 of 50 published cases (44%), where always saying “no selectivity” is right for 25. Of the 25 selective cases it got 6 and had 3 backwards, and it called 9 of the other 25 selective. Where all the functionals agreed it was right for 19 of 38. On 24 further cases it got 11, as does that same guess. This tests the slabs, the energies and that rule together, and says nothing of any one energy's accuracy. The simpler comparisons of rates that are given here weren't tested themselves, and neither they nor the methods' agreement should be read as a forecast of whether or where a film grows. Each surface is one small, ideal patch, which is taken to stay as it is. A rate is that of the most reactive site that was found, however scarce, so a face with few such sites can seem as reactive as one with many. Steps, grain boundaries, dirt, later reactions, the precursor's decomposition in the gas and the growth of nuclei are left out, so a ratio of first steps' rates isn't a film's selectivity."], "members": [{"member": "bare Cu(111)", "note": "By r²SCAN+rVV10, on Cu(111) the precursor is taken up by reacting (Ta(NtBu)(NMe₂)₃ → C₁₀H₂₆N₄Ta* + H*, by C–H scission), at about 10^4 s⁻¹. On Cu(111) that holds only if the H that it loses doesn't return. On SiO₂ the precursor is taken up by reacting (O–H* + Ta(NtBu)(NMe₂)₃ → O–Ta(NtBu)(NMe₂)₂* + HNMe₂), at about 10^4 s⁻¹. Its calculated uptake is within tenfold on the two by r²SCAN+rVV10, but at least tenfold faster on SiO₂ by rev-vdW-DF2, but left undecided between the two by optB88-vdW. It's over 1 s⁻¹ on both by all 3 methods. Its reaction on Cu(111) has these doubts. Its reaction energy is that of a lower form of the product, to which no way was calculated. Its reaction on SiO₂ has these doubts. Another proposed path, which might be lower, came to nothing in DFT. Its saddle is very loose, or another motion's.", "r²SCAN+rVV10": 0.0}, {"member": "bare Mo(110)", "note": "By r²SCAN+rVV10, on Mo(110) the precursor binds by 4.1 eV and stays, and is assumed to be taken up at every collision, which is an upper limit, as any barrier on its way in is left out. On SiO₂ the precursor is taken up by reacting (O–H* + Ta(NtBu)(NMe₂)₃ → O–Ta(NtBu)(NMe₂)₂* + HNMe₂), at about 10^4 s⁻¹. Its calculated uptake is within tenfold on the two by all 3 methods. It's over 1 s⁻¹ on both by all 3 methods. Its reaction on SiO₂ has these doubts. Another proposed path, which might be lower, came to nothing in DFT. Its saddle is very loose, or another motion's.", "r²SCAN+rVV10": 0.0, "rev-vdW-DF2": 0.0, "optB88-vdW": 0.0}, {"member": "bare Ru(0001)", "note": "By r²SCAN+rVV10, on Ru(0001) the precursor binds by 4.0 eV and stays, and is assumed to be taken up at every collision, which is an upper limit, as any barrier on its way in is left out. On SiO₂ the precursor is taken up by reacting (O–H* + Ta(NtBu)(NMe₂)₃ → O–Ta(NtBu)(NMe₂)₂* + HNMe₂), at about 10^4 s⁻¹. Its calculated uptake is within tenfold on the two by all 3 methods. It's over 1 s⁻¹ on both by all 3 methods. Its binding on Ru(0001) has these doubts. The bound molecule comes within 2.7 Å of its periodic image, so its energy includes that contact. Its reaction on SiO₂ has these doubts. Another proposed path, which might be lower, came to nothing in DFT. Its saddle is very loose, or another motion's.", "r²SCAN+rVV10": 0.0, "rev-vdW-DF2": 0.0, "optB88-vdW": 0.0}, {"member": "bare W(110)", "note": "By r²SCAN+rVV10, on W(110) the precursor binds by 4.6 eV and stays, and is assumed to be taken up at every collision, which is an upper limit, as any barrier on its way in is left out. On SiO₂ the precursor is taken up by reacting (O–H* + Ta(NtBu)(NMe₂)₃ → O–Ta(NtBu)(NMe₂)₂* + HNMe₂), at about 10^4 s⁻¹. Its calculated uptake is within tenfold on the two by all 3 methods. It's over 1 s⁻¹ on both by all 3 methods. Its reaction on SiO₂ has these doubts. Another proposed path, which might be lower, came to nothing in DFT. Its saddle is very loose, or another motion's.", "r²SCAN+rVV10": 0.0, "rev-vdW-DF2": 0.0, "optB88-vdW": 0.0}], "agreement": {"margin": 1.0, "all methods": {"on_each_member's_sign": {"agree": 0, "disagree": 0, "too_close_to_tell": 3}, "on_each_pair's_order": {"agree": 0, "disagree": 0, "too_close_to_tell": 3}}, "rev-vdW-DF2 against r²SCAN+rVV10": {"on_each_member's_sign": {"agree": 0, "disagree": 0, "too_close_to_tell": 3}, "on_each_pair's_order": {"agree": 0, "disagree": 0, "too_close_to_tell": 3}, "mean_difference": 0.0, "mean_absolute_difference_as_percent_of_the_mean_size": null, "mean_absolute_difference_in_changes_between_members_as_percent_of_their_mean_size": null}, "optB88-vdW against r²SCAN+rVV10": {"on_each_member's_sign": {"agree": 0, "disagree": 0, "too_close_to_tell": 3}, "on_each_pair's_order": {"agree": 0, "disagree": 0, "too_close_to_tell": 3}, "mean_difference": 0.0, "mean_absolute_difference_as_percent_of_the_mean_size": null, "mean_absolute_difference_in_changes_between_members_as_percent_of_their_mean_size": null}}}, {"quantity": "the precursor's binding energy on the first clean surface less that on the second, in eV, which is negative where the first binds it more strongly", "methods_and_checks": ["Plane-wave PAW DFT, on periodic slabs. Learned potentials quenched any glass and proposed the poses and paths, and r²SCAN+rVV10 refined the lowest, so it gives the structures, bond lengths and charges. The other functionals' energies are single points on those structures, with hybrids only where the slab has a gap. A lower pose or path may exist, and only a few sorts of first reaction were searched. This method's transition states missed our check against measurements: r²SCAN+rVV10 put 18 of 19, mostly of small molecules on silicon and metals, lower against the gas than experiments do, and was off by 0.38 eV on average (76% of their mean size, or 3.7 decades in a rate at 250 °C), and rev-vdW-DF2 by 0.30 eV (59%). A second check judged r²SCAN+rVV10's mean errors by pass marks that we fixed beforehand. Its measurements are mostly of small molecules, and its desorptions mostly of weakly bound ones, near 200 K. The 55 free-energy barriers to desorption from metals were 22% off, mostly too high, which passes, but is no better than guessing one value for all (rev-vdW-DF2 was 30% off, mostly too low, and misses). Without Au and Ag r²SCAN+rVV10's error is 32%, which would miss. The 31 on bare oxides and graphite were 18% off, which passes (rev-vdW-DF2 was 29% off, and misses). The 20 prefactors of desorption were 1.5 decades off, mostly too high, which only just passes, but is no better than guessing one value for all. The 16 free-energy barriers to a first reaction on metals were 26% off, mostly too low, which misses (rev-vdW-DF2 was 26% off, mostly too low, and misses). The 14 free-energy barriers to a layer's decomposition on metals were 51% off, mostly too high, which misses, and is no better than guessing one value for all (rev-vdW-DF2 was 50% off, and misses). The worst was four times too high, in a perfect layer that left its fragments no free site, and 3 more layers gave no value. The 10 chances that a precursor reacts at a collision were 4.2 decades off, too high in 8, which misses, and is no better than guessing one value for all (rev-vdW-DF2 was 4.0 decades off, too high in 8, and misses). About half of those references are our estimates from the dose that saturates a face, whereas the calculation is for its best site. The 12 chances that H₂ or CH₄ reacts at a collision with a metal were 1.6 decades off, too high in 12, which passes (rev-vdW-DF2 was 1.0 decades off, too high in 10, and passes). The 43 full layers' densities were 27% off, which misses. On metals the outcome was right for 42 of 43 molecules that react on heating, and 18 of 27 that leave whole, which misses. Another 5 of its slowest cases hadn't ended. No rate was checked for a precursor of Mo, Ru or Hf, on a native oxide, or for any precursor on a layer. These are calculated steps on ideal slabs, and no forecast of whether or where a film grows, even where the methods agree. A rule that we built on such steps called 22 of 50 published cases of selective deposition rightly (44%), where always saying “no selectivity” gets 25."], "members": [{"member": "bare Cu(111)", "r²SCAN+rVV10": -0.62, "rev-vdW-DF2": -0.09, "optB88-vdW": 0.1}, {"member": "bare Mo(110)", "r²SCAN+rVV10": -2.71, "rev-vdW-DF2": -2.32, "optB88-vdW": -1.99}, {"member": "bare Ru(0001)", "note": "Its binding on Ru(0001) has these doubts. The bound molecule comes within 2.7 Å of its periodic image, so its energy includes that contact.", "r²SCAN+rVV10": -2.62, "rev-vdW-DF2": -1.97, "optB88-vdW": -1.61}, {"member": "bare W(110)", "r²SCAN+rVV10": -3.19, "rev-vdW-DF2": -2.68, "optB88-vdW": -2.29}], "agreement": {"margin": 0.05, "all methods": {"on_each_member's_sign": {"agree": 3, "disagree": 1}, "on_each_pair's_order": {"agree": 6, "disagree": 0}}, "rev-vdW-DF2 against r²SCAN+rVV10": {"on_each_member's_sign": {"agree": 4, "disagree": 0}, "on_each_pair's_order": {"agree": 6, "disagree": 0}, "mean_difference": 0.52, "mean_absolute_difference_as_percent_of_the_mean_size": 22.8, "mean_absolute_difference_in_changes_between_members_as_percent_of_their_mean_size": 10.3}, "optB88-vdW against r²SCAN+rVV10": {"on_each_member's_sign": {"agree": 3, "disagree": 1}, "on_each_pair's_order": {"agree": 6, "disagree": 0}, "mean_difference": 0.837, "mean_absolute_difference_as_percent_of_the_mean_size": 36.7, "mean_absolute_difference_in_changes_between_members_as_percent_of_their_mean_size": 13.5}}}]}